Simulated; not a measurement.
{"formula": "NaFeF6", "space_group": "P4_2nm", "property": "Bader charges", "method": {"name": "r²SCAN+U (U = 2.5 eV on Fe), with Bader's analysis of the density", "program": "our DFT code", "known_error": "In our tests on over 100 crystals, our DFT code's and VASP's mean charges of an element differed by 0.01 e in the median, and by about 0.3 e at most, in perchlorates, where our DFT code's match a calculation with all the electrons."}, "notes": ["A Bader charge is not an oxidation state: in a salt it's usually smaller, and in an alloy it also counts how the atoms share the space.", "Our own script averages the atoms' charges, and gives any maximum of the density on a bond between two like atoms of a non-metal or metalloid to those atoms.", "The remaining notes are on the crystal's structure and ground state.", "In our tests on five chlorides and bromides, the gap in r²SCAN with a U was up to 1.5 eV too narrow. We have tested no fluoride, whose gap may be several eV too narrow.", "r²SCAN+U can choose the wrong magnetic order, or give one to a crystal that really has none."], "caution": "The crystal's structure or ground state is in some doubt; see the notes after the results.", "values": {"mean_charges_e": {"Na": 0.92, "Fe": 2.32, "F": -0.54}, "mean_basin_volumes_Å3": {"Na": 8.5, "Fe": 5.6, "F": 16.3}}, "structure": {"cell": {"a": 5.028, "c": 9.12}, "sites": [["Na", "2a", 0, 0, 0], ["Fe", "2a", 0, 0, 0.3563], ["F", "4c", 0.1725, 0.1725, 0.2185], ["F", "4c", 0.1751, 0.1751, 0.492], ["F", "4c", 0.2536, 0.2536, 0.8548]], "relaxed_in": "r²SCAN+U (U = 2.5 eV on Fe)", "starting_structure": "a calculated one, made by putting other elements into a structure from the Materials Project or the Crystallography Open Database and relaxing it with the learned potential PET-OMat"}, "ground_state": {"method": "r²SCAN+U", "program": "our DFT code", "energy_above_hull_meV_per_atom": 13, "magnetic_order": "ferromagnetic", "kind_of_order_is_decided_in_this_method": false}, "notes_on_the_results": {"notes": ["The basins leave out 3% of the cell, where the density is under 0.001 electrons per bohr³.", "The remaining notes are on the crystal's structure and ground state.", "The crystal lies 13 meV per atom above another structure of this formula, one from OQMD in space group R-3.", "The magnetic order is undecided, since the lowest states are too close to rank with confidence.", "The gap depends on the order: in r²SCAN+U and on the same k-points, another state, with opposed spins and no net moment, has a gap that is 0.10 eV wider."]}, "run_times": {"this_property": ["Our DFT code, r²SCAN+U single point with Bader charges (16 atoms, 200 k-points, spin-polarised): 2.6 min on 4 vCPUs (AMD EPYC)."]}}